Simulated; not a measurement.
{"formula": "USe2Cl", "space_group": "Cmcm", "property": "band gap", "method": {"name": "HSE06, without phonons or spin–orbit coupling", "program": "dft", "known_error": "In our tests HSE06 left no gap in two magnets that are measured to have one of about 1 eV or more."}, "notes": ["The calculation keeps the crystal's symmetry, so it could miss a gap that needs orbitals or charges to order, or atoms to pair.", "The remaining notes are on the crystal's structure and ground state.", "A partly filled 5f shell has several states in r²SCAN, and a calculation can end in one that is up to 0.1 eV per atom above the lowest, with another gap and another ranking of the magnetic orders.", "The ground state's moments on uranium are the spins alone, without the orbital moments that spin–orbit coupling brings. The real moments on uranium, and their order, may be quite different, or they may vanish.", "r²SCAN puts the filled 5f levels of uranium too high and the empty ones too low, which can close a gap.", "r²SCAN+rVV10 can give a metal moments that are too large, or that the real one lacks, and can choose the wrong order."], "caution": "The crystal's structure or ground state is in some doubt; see the notes after the results.", "values": {"band_gap_eV": 0.0}, "structure": {"cell": {"a": 3.834, "b": 12.4, "c": 8.538}, "sites": [["U", "4c", 0, 0.2456, 0.25], ["Se", "8f", 0, 0.1443, 0.5659], ["Cl", "4c", 0, 0.5903, 0.25]], "relaxed_in": "r²SCAN+rVV10", "starting_structure": "a calculated one from the Alexandria database"}, "ground_state": {"method": "r²SCAN+rVV10", "program": "dft", "energy_above_hull_meV_per_atom": 126, "band_gap_eV": 0.0, "band_gap_with_spin_orbit_eV": 0.0, "magnetic_order": "antiferromagnetic", "kind_of_order_is_decided_in_this_method": false}, "notes_on_the_results": {"notes": ["The remaining notes are on the crystal's structure and ground state.", "The magnetic order is undecided, since the lowest states are too close to rank with confidence."]}, "run_times": {"this_property": ["HSE06 single point with band energies, 2 runs (16 atoms, 48 k-points, bands at 4 k-points, spin-polarised): 12 to 24 min each on 32 vCPUs (Intel Xeon).", "PBEsol+U single point, 3 runs (16 atoms, 6 k-points, spin-polarised): 27 to 42 s each on 4 vCPUs (Intel Xeon), summing to 1.8 min.", "PBEsol+U search for the lowest filling of the orbitals (16 atoms, 6 k-points, spin-polarised, light settings): 4.2 min on 4 vCPUs (Intel Xeon).", "HSE06 single point with band energies, with its SCF unconverged, 4 runs (16 atoms, 48 k-points, bands at 4 k-points, spin-polarised): 3.7 to 5.4 min each on 32 vCPUs (Intel Xeon), summing to 19 min.", "Together these used 30 vCPU-hours."]}}